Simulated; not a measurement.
{"formula": "Ca2Ni3RuAs4", "space_group": "P-4m2", "property": "plasma frequency and Fermi velocity", "method": {"name": "r²SCAN", "program": "The DFT code and BoltzTraP2 26.3.1", "known_error": "In our tests on 28 metals, its plasma frequencies missed the measured ones by 13% in the median and were mostly too high, most of all in the magnets Fe and FeSn, at 1.7 and 2.6 times the measured."}, "notes": ["BoltzTraP2 interpolated the bands from 2023 irreducible k-points. The sums over the Fermi surface are at 300 K, without spin–orbit coupling. The plasma frequency is Drude's, unscreened. All electrons are taken to have one mean free path λ, which isn't calculated. Correlations that make electrons heavier are left out.", "These are the figures of the magnetic order that is given, and can change much with that order."], "caution": "The crystal's structure or ground state is in some doubt; see the notes after the results.", "structure": {"cell": {"a": 4.127, "c": 9.684}, "sites": [["Ca", "2g", 0, 0.5, 0.2582], ["Ni", "1a", 0, 0, 0], ["Ni", "2g", 0, 0.5, 0.6204], ["Ru", "1b", 0.5, 0.5, 0], ["As", "1c", 0.5, 0.5, 0.5], ["As", "1d", 0, 0, 0.5], ["As", "2g", 0, 0.5, 0.8627]], "relaxed_in": "r²SCAN", "starting_structure": "a calculated one from the Alexandria database"}, "values": {"plasma_frequency_eV": 3.72, "rms_fermi_velocity_1e5_m_per_s": 4.09, "resistivity_times_mean_free_path_1e-16_ohm_m2": 16.0, "lowest_plasma_frequency_eV": 2.19, "highest_plasma_frequency_eV": 4.29, "resistivity_times_mean_free_path_along_best_axis_1e-16_ohm_m2": 12.0, "resistivity_times_mean_free_path_along_worst_axis_1e-16_ohm_m2": 47.9, "spin_polarisation_of_current_percent": -9}, "ground_state": {"method": "r²SCAN", "program": "dft", "energy_above_hull_meV_per_atom": 35, "magnetic_order": "ferromagnetic", "kind_of_order_is_decided_in_this_method": false}, "notes_on_the_results": {"notes": ["The plasma frequency is 4.29 eV in the ab plane and 2.19 along c, with a root mean square of 3.72.", "The resistivity times λ is 12.0 × 10⁻¹⁶ Ω m² in the ab plane and 47.9 along c, with a harmonic mean of 16.0.", "The mean plasma frequency is 2.51 eV for the majority spin and 2.75 eV for the minority spin, which add in squares. In these sums the two spins have 0.27 and 0.25 states per eV and atom, with root-mean-square velocities of 3.80 and 4.39 × 10⁵ m/s. With one relaxation time, the current's spin polarisation is 9%, in favour of the minority spin.", "The remaining notes are on the crystal's structure and ground state.", "The magnetic order is undecided, since the lowest states are too close to rank with confidence. DFT often gives a metal weak moments that the real one lacks, so this one's may not be real."]}, "run_times": {"this_property": ["r²SCAN single point with band energies, 12 runs (10 atoms, 576 k-points, spin-polarised): from 25 s (bands at 56 k-points) to 1.7 min (bands at 675 k-points) on 16 vCPUs (AMD EPYC), summing to 12 min.", "BoltzTraP2, band interpolation and Boltzmann transport, 5 runs (10 atoms): from 5 s (11 bands, 56 irreducible k-points) to 32 s (13 bands, 2,023 irreducible k-points) on 4 vCPUs (AMD EPYC), summing to 60 s.", "Together these used 3.3 vCPU-hours."]}}